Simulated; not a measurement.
{"formula": "LaY3", "space_group": "R-3m", "property": "magnetic ground state among collinear orders", "method": {"name": "r²SCAN", "program": "dft", "known_error": "On metals with no moment on V to Ni or in an f shell in our tests, it told rightly whether a magnet has a net moment or is an antiferromagnet in 4 of 7, gave moments to 7 of 18 that have no magnetic order, and made weak magnets' moments several times too large. Its competing phases and elements may have used any of our builds. Put on one zero, their energies agreed within 0.13 meV per atom in nine of ten, but about one magnetic run in fifty ended in another state."}, "notes": ["The moments are spins alone, and a site's is that within a sphere whose radius is about 0.4 of its atom's shortest bond.", "A label such as La2 counts that element's sites, in the structure's order.", "r²SCAN can give a metal moments that are too large, or that the real one lacks, and can choose the wrong order."], "caution": "Some of these results are doubtful; see the notes after them.", "values": {"magnetic_order": "antiferromagnetic", "kind_of_order_is_decided_in_this_method": true, "net_moment_μB_per_formula_unit": 0.0, "site_moments_μB": {"La2": [0.27, -0.27], "Y2": [0.29, -0.29]}, "list_of_orders": [{"order": "the ground state's order (spins opposed in all of the La2–Y2 pairs at 3.58 Å)", "energy_meV_per_magnetic_atom": -29}, {"order": "weak moments", "energy_meV_per_magnetic_atom": -19.3}, {"order": "parallel spins (no moment on La and 0.2 μB on only 1/9 of the Y)", "energy_meV_per_magnetic_atom": -5.7}, {"order": "parallel spins", "energy_meV_per_magnetic_atom": 0}]}, "structure": {"cell": {"a": 7.38, "c": 26.708}, "sites": [["La", "3a", 0, 0, 0], ["La", "6c", 0, 0, 0.2215], ["Y", "9e", 0.5, 0, 0], ["Y", "18h", 0.1647, 0.8353, 0.5563]], "relaxed_in": "r²SCAN", "starting_structure": "a calculated one from the Alexandria database"}, "ground_state": {"method": "r²SCAN", "program": "dft", "energy_above_hull_meV_per_atom": 23}, "notes_on_the_results": {"notes": ["By their coarse meshes of k-points, the list's energies can be several meV off.", "Spins are parallel out to 3.65 Å, and opposed in all of the La2–Y2 pairs at 3.67 Å and in all of the Y2–Y2 pairs at 3.67 Å. The spins form alternating (001) layers, 3.0 to 5.9 Å apart.", "This is the lowest state found from 77 collinear starts. The list's distances and energies, per magnetic atom, are from rougher runs with fewer k-points, on the structure relaxed from parallel spins. With the two compared states relaxed and with the full k-points, this state lies 32 meV per magnetic atom below the state that is the list's zero. The list leaves out further states, from −4.0 up. The atoms that count as magnetic here are 2/3 of the La and 2/3 of the Y."]}}